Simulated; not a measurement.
{"formula": "La2YScO", "space_group": "P4/mmm", "property": "relaxed structure and formation energy", "method": {"name": "r²SCAN+rVV10", "program": "dft"}, "notes": ["A learned potential took the relaxation's first steps, and DFT finished it. No distortion of lower symmetry was looked for, except any that an order of spins or orbitals brings, so the crystal may be unstable against one.", "The hull is built from a list of measured and predicted phases of these elements, in the same method. Most of those were relaxed by a learned potential and then loosely by DFT, which in a few left the potential's cell as it was.", "In our tests the cohesive energies of 22 transition metals missed by 0.4 eV per atom on average, and a compound carries its elements' errors in proportion.", "The states at the Fermi level are averaged over about 0.1 eV.", "Our list of phases has no other structure of this formula, so none was compared."], "values": {"formation_energy_eV_per_atom": -1.269, "energy_above_hull_meV_per_atom": 41, "cohesive_energy_eV_per_atom": 5.24, "band_gap_eV": 0.0, "states_at_fermi_level_per_eV_per_atom": 0.81, "unenhanced_sommerfeld_coefficient_mJ_per_K2_per_mol_of_atoms": 1.9, "density_g_per_cm3": 5.59, "volume_Å3_per_atom": 25.41, "magnetic_order": "none", "dimensions_of_bonding": 3, "is_polar": false, "nearest_neighbours_Å": {"Y–O": 2.29, "La–O": 2.63, "La–Sc": 3.49}, "neighbours": {"La": "2 O at 2.63 Å (180° apart), 4 Y at 3.49 Å, 4 Sc at 3.49 Å and 4 La at 3.73 Å", "Y": "2 O at 2.29 Å (180° apart), 8 La at 3.49 Å and 4 Sc at 3.73 Å", "Sc": "8 La at 3.49 Å and 4 Y at 3.73 Å [cuboctahedron]", "O": "2 Y at 2.29 Å (180° apart) and 4 La at 2.63 Å [OY₂La₄ octahedron]"}, "lowest_mixture_of_other_formulas": [{"formula": "La", "share_of_atoms": 0.4}, {"formula": "Sc2O", "space_group": "I4_1/amd", "share_of_atoms": 0.273, "formation_energy_eV_per_atom": -2.188, "structure_is_from": "OQMD"}, {"formula": "Y3ScO6", "space_group": "R-3", "share_of_atoms": 0.182, "formation_energy_eV_per_atom": -3.925, "structure_is_by_analogy": true}, {"formula": "Y", "share_of_atoms": 0.145}], "energy_above_that_mixture_meV_per_atom": 41}, "structure": {"cell": {"a": 5.27, "c": 4.575}, "sites": [["La", "2e", 0, 0.5, 0.5], ["Y", "1a", 0, 0, 0], ["Sc", "1c", 0.5, 0.5, 0], ["O", "1b", 0, 0, 0.5]], "relaxed_in": "r²SCAN+rVV10", "before_relaxation": {"source": "a calculated one from the Alexandria database", "space_group": "P4/mmm", "cell": {"a": 5.251, "c": 4.672}, "sites": [["La", "2e", 0, 0.5, 0.5], ["Y", "1a", 0, 0, 0], ["Sc", "1c", 0.5, 0.5, 0], ["O", "1b", 0, 0, 0.5]]}}, "notes_on_the_results": {"notes": ["The formation energy is relative to double hcp La, hcp Y (ferromagnetic in r²SCAN+rVV10, unlike the real metal; the moments lower that metal by about 40 meV per Y atom), hcp Sc (ferromagnetic in r²SCAN+rVV10, unlike the real metal; the moments lower that metal by about 40 meV per Sc atom) and O₂ molecules.", "No lower state came from starting with parallel or opposed spins. The first, coarse run had moments, which died in the relaxation."], "on_the_method": {"known_error": "On compounds with a large volume per atom in our tests, it missed measured formation enthalpies by 0.06 eV per atom and volumes by 1.7% on average. Its competing phases and elements may have used any of our builds. Put on one zero, their energies agreed within 0.13 meV per atom in nine of ten, but about one magnetic run in fifty ended in another state."}}, "run_times": {"relaxation_and_ground_state": ["The learned potential PET-MAD, first guess at the structure, which DFT may not use (5 atoms): 14 s on 4 vCPUs (AMD EPYC).", "r²SCAN+rVV10 single point, 16 runs: from 10 s (5 atoms, 250 k-points, spin-polarised, light settings) to 29 s (10 atoms, 128 k-points, spin-polarised, light settings) on 4 vCPUs (Intel Xeon), summing to 4.5 min.", "r²SCAN+rVV10 single point, 2 runs (10 atoms, spin-polarised, light settings): 7 s (5×5×5 k-mesh) and 20 s (128 k-points) on 16 vCPUs (Intel Xeon).", "r²SCAN+rVV10 relaxation, 3 runs (5 atoms, 4 steps): from 7 s (288 k-points, spin-polarised) to 13 s (686 k-points) on 16 vCPUs (Intel Xeon), summing to 33 s.", "r²SCAN+rVV10 single point with band energies (5 atoms, 360 k-points, bands at 165 k-points): 15 s on 4 vCPUs (Intel Xeon).", "Together these used 36 vCPU-minutes."]}}